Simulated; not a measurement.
{"formula": "CuMo3O10·H2O", "space_group": "Pnma", "property": "orbital make-up of the electronic states", "method": {"name": "r²SCAN+U (U = 3 eV on Cu and 2.7 eV on Mo), with Löwdin's projections of the states", "program": "our DFT code", "known_error": "In our tests on eleven compounds of Cr to Ni, VASP's U, which acts on other orbitals than our DFT code's, gave the d states 1 to 9 points more of the valence edge, in one made the lowest empty state another band's, and moved the d states' centre up by up to 0.4 eV and the anion's p down by up to 0.6 in the five where those were compared, while another choice of orbitals often changes a share by 10 to 60% of itself."}, "notes": ["Our DFT code projects the states on free atoms' orbitals, made orthogonal by Löwdin's method, and our own script averages over energy, so counts and shares are approximate.", "A shell's centre is the mean energy of the middle 80% of its filled states, over all its element's atoms, and its marks are the means around their 10% and 90% points. Its count includes its share of the bonds, so a formally empty shell has one too.", "What a shell has below the lowest energy that is counted, as in the 2s bands of N, O and F, is left out, so its count can be short.", "Energies are from the valence-band top, and states are counted down to −12 eV. A shell may have gaps between its marks, so its centre is a mean and needn't be a level. Weight in a distant band can pull a mark far out, and the centre too.", "The U lowers the filled states of the shell that it acts on and raises the empty ones, so these figures depend on its size.", "The shares of the highest filled and the lowest empty state are means over any states that are degenerate with them. Those within 0.3 eV can differ, since a flatter band nearby can outweigh that state.", "The rest of the states lies in shells that aren't named, such as most elements' outer s, or in no orbital, as between the atoms. Most metals' empty p shells aren't projected on, so their neighbours' counts and shares take in part of that weight.", "The remaining notes are on the crystal's structure and ground state.", "In our tests on ten oxides and oxychlorides of divalent Cu, the gap in r²SCAN with a U missed measured ones by 0.4 eV on average, and was from 1.0 too narrow to 0.4 too wide.", "r²SCAN+U can choose the wrong magnetic order, or give one to a crystal that really has none."], "caution": "The crystal's structure or ground state is in some doubt; see the notes after the results.", "structure": {"cell": {"a": 9.092, "b": 7.681, "c": 11.997}, "sites": [["Cu", "4c", 0.0465, 0.25, 0.0772], ["Mo", "4c", 0.1416, 0.25, 0.3746], ["Mo", "8d", 0.1411, 0.0032, 0.6016], ["O", "4c", 0.0216, 0.25, 0.9149], ["O", "4c", 0.1019, 0.25, 0.2326], ["O", "4c", 0.1292, 0.25, 0.5604], ["O", "4c", 0.3315, 0.25, 0.3895], ["O", "4c", 0.4026, 0.25, 0.0981], ["O", "8d", 0.09, 0.018, 0.4153], ["O", "8d", 0.1415, 0.0398, 0.741], ["O", "8d", 0.1772, 0.0386, 0.0649], ["H", "8d", 0.0635, 0.1502, 0.8761]], "relaxed_in": "r²SCAN+U (U = 3 eV on Cu and 2.7 eV on Mo)", "starting_structure": "a calculated one from the Materials Cloud three-dimensional crystals database, as copied in the data set Massive Atomic Diversity"}, "values": {"filled_shells": {"Cu 3d": {"electrons_per_atom": 9.1, "centre_eV": -3.29, "lower_mark_eV": -5.3, "upper_mark_eV": -1.0}, "Mo 4d": {"electrons_per_atom": 3.3, "centre_eV": -3.92, "lower_mark_eV": -5.6, "upper_mark_eV": -2.0}, "O 2p": {"electrons_per_atom": 4.8, "centre_eV": -2.5, "lower_mark_eV": -5.4, "upper_mark_eV": -0.5}, "H 1s": {"electrons_per_atom": 0.3, "centre_eV": -6.94, "lower_mark_eV": -7.4, "upper_mark_eV": -4.1}}, "shares_within_0.3_eV_of_the_valence_band_top_percent": {"O 2p": 89, "Cu 3d": 8, "Mo 4d": 2, "the rest": 2}, "shares_within_0.3_eV_of_the_conduction_band_bottom_percent": {"Cu 3d": 65, "O 2p": 17, "Mo 4d": 11, "the rest": 7}, "shares_of_the_highest_filled_state_percent": {"O 2p": 95, "Cu 3d": 3, "Mo 4d": 1, "the rest": 1}, "shares_of_the_lowest_empty_state_percent": {"Cu 3d": 62, "Mo 4d": 16, "O 2p": 15, "the rest": 7}}, "ground_state": {"method": "r²SCAN+U", "program": "our DFT code", "energy_above_hull_meV_per_atom": 36, "magnetic_order": "antiferromagnetic", "kind_of_order_is_decided_in_this_method": false}, "notes_on_the_results": {"notes": ["The remaining notes are on the crystal's structure and ground state.", "The magnetic order is undecided, since the lowest states are too close to rank with confidence.", "The electrons with a U may settle in several states, and this is the lowest that a search found in this cell."]}, "run_times": {"this_property": ["Our DFT code, r²SCAN+U single point with density of states (68 atoms, 36 k-points, 240-point k-mesh for the density of states, spin-polarised): 7.5 min on 16 vCPUs (AMD EPYC)."]}}